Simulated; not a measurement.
{"molecule": "ScF2", "what": "How scandium difluoride ionises, takes up an electron and breaks into ions, in the gas", "formula": "F2Sc", "about": "Each species is calculated as one molecule in vacuum, in its lowest form found. Molecules are chosen to fill series, and some have never been made.", "series": ["The ions of MF2, in the gas", "The ions of ScX2, in the gas", "The ions of ScFₙ, in the gas", "Ions by the loss of F from MF2, in the gas", "Ions by the loss of X from ScX2, in the gas", "Ions by the loss of F from ScFₙ, in the gas"], "method": {"program": "PySCF 2.15.1, with density fitting. Our own code converges most of its orbitals, by direct minimisation, moves the atoms, and does some of its sums in a faster order.", "structures": "Relaxed in ωB97X-D3(BJ) and def2-TZVP (def2-SVP on C and H past 12 atoms), with core potentials beyond Kr, and with diffuse s and p functions for an anion. Differences of its forces gave the harmonic vibrations. Hirshfeld's charges and spins rest on spherical, spin-restricted Hartree–Fock atoms in their ground configurations, with fractional fillings.", "search": "A neutral's shapes, conformers and spins were searched with the learned potential OrbMol-v2, and then with DFT. Each ion was relaxed in its likely spins, first in def2-SVP, from the neutral's structure, from forms that the potential proposed and, with up to 8 atoms, from stretched and bent ones. It's the lowest form that any start reached, even if its bonds changed. Other isomers weren't searched for, and may lie lower.", "energies": "Differences of single points on those structures, with all electrons and scalar relativity (X2C), in x2c-TZVPPall with diffuse s, p and d functions (on H, x2c-TZVPall with a diffuse s). Each electronic state is the lowest found in ωB97X-D3(BJ), and the other methods start from it. Open shells are unrestricted, and so is a singlet where that was found to lower it. The main method is ωB97M-V, whose VV10 term is added after convergence, and B2GP-PLYP is a double hybrid. Each species has the spin that is lowest in ωB97M-V, unless all three other functionals put another lower. PBE0, and r²SCAN more so, tend to spread a hole or an extra electron too widely, which makes such ions too stable. An anion counts only if it holds its electron, in ωB97M-V and at its own structure, since the energy of one that doesn't depends on the basis.", "CCSD(T)": "On BHandHLYP's determinant of the same state, in x2c-QZVPPall with diffuse s to f functions (on H, x2c-TZVPPall with diffuse s and p). The empty orbitals are cut to the natural ones with fillings over about 10⁻⁴, and MP2 adds the rest. The valence is correlated, with the outer core of groups 1 to 12 and the filled d shell of groups 13 and 14. It isn't extrapolated to a complete basis.", "shared_terms": "Every method's value includes the same spin–orbit shift, from two-component X2C with Boettger's screening, in a split-valence basis, with 30% exact and 70% non-collinear Slater exchange, whose spin part is scaled where a transition metal's spin would otherwise change. In tests that scaling itself lowered a state by up to 0.14 eV (2% of an ionisation energy), and which states had it isn't recorded. The shift can also miss much of a degenerate level's lowering, which matters most in small radicals of heavy metals. Adiabatic values and thresholds are for 0 K, with the same unscaled zero-point energies. Vertical ones have none. An affinity is positive where the anion lies below the neutral.", "neutrals_whose_search_was_refined_in_PBE0-D3(BJ)_in_dft": ["ScF2", "ScF"]}, "checks_against_measurements": ["On 24 measured vertical ionisation energies of transition metals' compounds (d⁰ and d¹⁰ halides and oxides, metallocenes and two carbonyls), ωB97M-V is off by a mean of 0.22 eV (2.3%), which passes the limit of 5% that was set beforehand, as do its trends. It had no case like this one, so this counts as unchecked.", "On 23 measured adiabatic ionisation energies of transition metals' compounds (small oxides, carbonyls, Cp compounds and three monofluorides), ωB97M-V is off by a mean of 0.22 eV (2.9%), which passes the limit of 5% that was set beforehand, as do its trends. Its mean signed error is -1.8%, and its largest is 0.68 eV. Its differences between related molecules are 16% off, and 37 of the 38 that are clearly not zero have the right sign. The other methods' mean errors are PBE0-D3(BJ) 2.4% on 23, r²SCAN-D4 2.7% on 23, B2GP-PLYP-D3(BJ) 7.1% on 23, CCSD(T) 1.7% on 14.", "On 36 measured adiabatic electron affinities of transition metals' compounds (mostly oxides and carbonyls, with only two halides), ωB97M-V is off by a mean of 0.20 eV (9.8%), which passes the limit of 12% that was set beforehand, as do its trends. It had no case like this one, so this counts as unchecked.", "On 14 measured vertical detachment energies (two thirds of them of metal halides' closed-shell anions), ωB97M-V is off by a mean of 0.13 eV (2.7%), but that is too few to judge. It gave no value for 1 more. Its mean signed error is -2.0%, and its largest is 0.22 eV. Its differences between related molecules are 17% off, and 5 of the 5 that are clearly not zero have the right sign. The other methods' mean errors are PBE0-D3(BJ) 11.1% on 14, r²SCAN-D4 15.0% on 14, B2GP-PLYP-D3(BJ) 5.4% on 14, CCSD(T) 1.2% on 14.", "On 16 measured thresholds of dissociative ionisation (of halomethanes, three hydrides and three carbonyls), ωB97M-V is off by a mean of 0.25 eV (2.1%), which passes the limit of 3% that was set beforehand, as do its trends. It had no case like this one, so this counts as unchecked.", "Vertical affinities and the other thresholds have no check of their own."], "check_of_the_search": "120 of these molecules, of up to 25 atoms, were drawn at random and calculated again from other starts, with twice the search. Of 63 main-group ones, 59 kept their ionisation energies and adiabatic affinity within 0.05 eV (about 0.5% of an ionisation energy), and in 1 a value changed by over 0.2 eV or only one search found the ion. Of 57 with a transition metal, 54 kept their ionisation energies and adiabatic affinity within 0.05 eV (about 0.5% of an ionisation energy), and in none a value changed by over 0.2 eV or only one search found the ion.", "check_in_a_second_code": "Psi4 1.11 repeated ωB97M-V's single points for 56 small molecules drawn at random, from its own first guess and with no search for the electronic state. Of 99 adiabatic ionisation energies and affinities, 88 agree within 0.02 eV (about 0.2% of an ionisation energy, or 1% of an affinity), and 9 differ by over 0.1 eV. In 8 of those Psi4's total energies are the higher, as they would be if it stopped in a higher state. The median difference is 0.3 meV. ", "doubts": ["Some of these results are doubtful; see the notes after them."], "ionisation": {"vertical_ionisation_energy": {"eV": {"ωB97M-V": 7.12, "PBE0-D3(BJ)": 7.2, "r²SCAN-D4": 7.07, "B2GP-PLYP-D3(BJ)": 7.18, "CCSD(T)": 7.16}, "agreement": "They agree on its sign, and span 0.13 eV (2% of ωB97M-V's).", "of_which_eV": {"spin–orbit": 0.0}}, "adiabatic_ionisation_energy": {"eV": {"ωB97M-V": 6.98, "PBE0-D3(BJ)": 7.02, "r²SCAN-D4": 6.91, "B2GP-PLYP-D3(BJ)": 7.05, "CCSD(T)": 7.03}, "agreement": "They agree on its sign, and span 0.14 eV (2% of ωB97M-V's).", "of_which_eV": {"zero-point": 0.02, "spin–orbit": 0.0}}, "the_ion's_relaxation_from_the_neutral's_structure_in_ωB97M-V_eV": -0.17, "the_orbital_that_is_emptied_in_ωB97M-V": {"percent_on": {"Sc 4s": 59, "Sc 3d": 25, "beyond the free atoms' filled and partly filled shells": 15}, "rms_radius_Å": 1.8, "without_that_electron_it_is_a": "singlet"}}, "attachment": {"vertical_electron_affinity": {"eV": {"ωB97M-V": 1.1, "PBE0-D3(BJ)": 1.02, "r²SCAN-D4": 0.88, "B2GP-PLYP-D3(BJ)": 1.11, "CCSD(T)": 1.31}, "agreement": "They agree on its sign, and span 0.43 eV (39% of ωB97M-V's).", "of_which_eV": {"spin–orbit": 0.0}}, "adiabatic_electron_affinity": {"eV": {"ωB97M-V": 1.13, "PBE0-D3(BJ)": 1.03, "r²SCAN-D4": 0.9, "B2GP-PLYP-D3(BJ)": 1.13, "CCSD(T)": 1.35}, "agreement": "They agree on its sign, and span 0.45 eV (40% of ωB97M-V's).", "of_which_eV": {"zero-point": 0.01, "spin–orbit": 0.0}}, "anion's_vertical_detachment_energy": {"eV": {"ωB97M-V": 1.17, "PBE0-D3(BJ)": 1.09, "r²SCAN-D4": 0.95, "B2GP-PLYP-D3(BJ)": 1.19, "CCSD(T)": 1.42}, "agreement": "They agree on its sign, and span 0.47 eV (40% of ωB97M-V's).", "of_which_eV": {"spin–orbit": 0.0}}, "the_ion's_relaxation_from_the_neutral's_structure_in_ωB97M-V_eV": -0.02, "the_extra_electron's_orbital_in_the_relaxed_anion_in_ωB97M-V": {"percent_on": {"Sc 4s": 68, "Sc 3d": 15, "beyond the free atoms' filled and partly filled shells": 16}, "rms_radius_Å": 2.4, "without_that_electron_it_is_a": "doublet"}}, "breaking": {"a_threshold_is": "The least energy that an electron has to bring, for two parts at rest in their lowest forms. An ion can appear later than that, since no barrier or rate of breaking is calculated, and attachment happens only at the molecule's resonances, which aren't calculated either. A negative threshold means that the step gives out energy. To break a bond into neutrals or an ion pair, an electron usually has to excite the molecule first, which can take several eV more than the energy given. Only the breaks that are listed were calculated, and another, such as one within a ligand or the loss of H2 or HX, may need less.", "breaks": [{"parts": [{"species": "ScF", "name": "scandium monofluoride", "spins": {"ScF": "singlet", "ScF⁺": "doublet", "ScF⁻": "doublet"}, "in_ωB97M-V_eV": {"adiabatic ionisation energy": 6.46, "adiabatic electron affinity": 0.81}}, {"species": "F", "name": "fluorine atom", "spins": {"F": "doublet", "F⁺": "triplet", "F⁻": "singlet"}, "in_ωB97M-V_eV": {"adiabatic ionisation energy": 17.43, "adiabatic electron affinity": 3.34}}], "thresholds": [{"bond dissociation energy at 0 K": "ScF2 → ScF + F", "eV": {"ωB97M-V": 6.37, "PBE0-D3(BJ)": 6.44, "r²SCAN-D4": 6.6, "B2GP-PLYP-D3(BJ)": 6.5, "CCSD(T)": 6.44}, "agreement": "They agree on its sign, and span 0.23 eV (4% of ωB97M-V's).", "of_which_eV": {"zero-point": -0.05, "spin–orbit": 0.0}}, {"dissociative ionisation": "e⁻ + ScF2 → ScF⁺ + F + 2 e⁻", "eV": {"ωB97M-V": 12.83, "PBE0-D3(BJ)": 12.86, "r²SCAN-D4": 13.07, "B2GP-PLYP-D3(BJ)": 13.07, "CCSD(T)": 13.21}, "agreement": "They agree on its sign, and span 0.38 eV (3% of ωB97M-V's).", "of_which_eV": {"zero-point": -0.04, "spin–orbit": 0.0}, "dissociation_energy_of_ScF2⁺_into_these_in_ωB97M-V_eV": 5.85}, {"dissociative ionisation": "e⁻ + ScF2 → ScF + F⁺ + 2 e⁻", "eV": {"ωB97M-V": 23.8, "PBE0-D3(BJ)": 23.87, "r²SCAN-D4": 24.12, "B2GP-PLYP-D3(BJ)": 23.87, "CCSD(T)": 23.76}, "agreement": "They agree on its sign, and span 0.36 eV (2% of ωB97M-V's).", "of_which_eV": {"zero-point": -0.05, "spin–orbit": 0.0}, "dissociation_energy_of_ScF2⁺_into_these_in_ωB97M-V_eV": 16.82}, {"dissociative attachment": "e⁻ + ScF2 → ScF⁻ + F", "eV": {"ωB97M-V": 5.56, "PBE0-D3(BJ)": 5.54, "r²SCAN-D4": 5.81, "B2GP-PLYP-D3(BJ)": 5.73, "CCSD(T)": 5.68}, "agreement": "They agree on its sign, and span 0.27 eV (5% of ωB97M-V's).", "of_which_eV": {"zero-point": -0.06, "spin–orbit": 0.0}, "dissociation_energy_of_ScF2⁻_into_these_in_ωB97M-V_eV": 6.69}, {"dissociative attachment": "e⁻ + ScF2 → ScF + F⁻", "eV": {"ωB97M-V": 3.04, "PBE0-D3(BJ)": 3.22, "r²SCAN-D4": 3.31, "B2GP-PLYP-D3(BJ)": 3.15, "CCSD(T)": 3.09}, "agreement": "They agree on its sign, and span 0.27 eV (9% of ωB97M-V's).", "of_which_eV": {"zero-point": -0.05, "spin–orbit": 0.0}, "dissociation_energy_of_ScF2⁻_into_these_in_ωB97M-V_eV": 4.16}, {"ion pair": "e⁻ + ScF2 → ScF⁺ + F⁻ + e⁻", "eV": {"ωB97M-V": 9.49, "PBE0-D3(BJ)": 9.64, "r²SCAN-D4": 9.79, "B2GP-PLYP-D3(BJ)": 9.71, "CCSD(T)": 9.87}, "agreement": "They agree on its sign, and span 0.38 eV (4% of ωB97M-V's).", "of_which_eV": {"zero-point": -0.04, "spin–orbit": 0.0}}]}], "notes": ["In ωB97M-V the lowest dissociative ionisation here is e⁻ + ScF2 → ScF⁺ + F + 2 e⁻, at 12.83 eV. It's the lowest in the other methods too.", "In ωB97M-V the lowest dissociative attachment here is e⁻ + ScF2 → ScF + F⁻, at 3.04 eV. It's the lowest in the other methods too."]}, "structures": [{"species": "ScF2", "spin": "doublet", "⟨S²⟩_in_ωB97M-V": 0.75, "in_ωB97X-D3(BJ)": {"parts": [{"part": "Sc", "count": 1, "Hirshfeld_charge_e": 0.67, "Hirshfeld_spin": 0.98}, {"part": "F", "count": 2, "distances_Å": {"Sc–F": 1.84}, "Hirshfeld_charge_e": -0.34, "Hirshfeld_spin": 0.01}], "angles_degrees": {"F–Sc–F": [122]}, "zero_point_energy_eV": 0.092, "harmonic_wavenumbers_cm⁻¹": "137 639 705", "atoms_Å": "Sc 0.000 0.000 0.000; F -1.725 -0.395 0.502; F 0.962 -1.100 -1.118"}}, {"species": "ScF2⁺", "spin": "singlet", "starts_relaxed": {"by the learned potential": 22, "by DFT": 7}, "in_ωB97X-D3(BJ)": {"parts": [{"part": "Sc", "count": 1, "Hirshfeld_charge_e": 1.44}, {"part": "F", "count": 2, "distances_Å": {"Sc–F": 1.763}, "Hirshfeld_charge_e": -0.22}], "angles_degrees": {"F–Sc–F": [116]}, "zero_point_energy_eV": 0.111, "harmonic_wavenumbers_cm⁻¹": "174 796 819", "atoms_Å": "Sc 0.000 0.000 0.000; F -1.594 -0.509 0.555; F 0.896 -1.192 -0.940"}}, {"species": "ScF2⁻", "spin": "singlet", "spins_relaxed": ["singlet", "triplet"], "electronic_energies_of_other_low_spins_over_this_one_eV": {"triplet": {"ωB97M-V": 0.6, "PBE0-D3(BJ)": 0.35, "r²SCAN-D4": 0.18, "B2GP-PLYP-D3(BJ)": 0.65}}, "starts_relaxed": {"by the learned potential": 36, "by DFT": 15}, "in_ωB97X-D3(BJ)": {"parts": [{"part": "Sc", "count": 1, "Hirshfeld_charge_e": -0.23}, {"part": "F", "count": 2, "distances_Å": {"Sc–F": 1.882}, "Hirshfeld_charge_e": -0.39}], "angles_degrees": {"F–Sc–F": [118]}, "zero_point_energy_eV": 0.081, "harmonic_wavenumbers_cm⁻¹": "132 558 618", "atoms_Å": "Sc 0.000 0.000 0.000; F -1.752 -0.482 0.490; F 0.953 -1.167 -1.128"}}], "notes_on_the_results": {"doubts": ["ωB97M-V is 0.38 eV from CCSD(T) for e⁻ + ScF2 → ScF⁺ + F + 2 e⁻ (and over 0.35 eV for 1 more threshold), so the main value is unsure.", "In ωB97M-V, ScF is a mixture of spins (⟨S²⟩ is 0.35, against 0.00 for a pure singlet), and no energy is corrected for that."]}, "run_times": ["ωB97X-D3(BJ) relaxations of a neutral species, with its vibrations, and its single points in four functionals and with spin–orbit coupling, and its ions at that structure, its Hartree–Fock orbitals and its dipole in small fields, in PySCF, 3 runs (1 to 3 atoms): 14 to 189 s each on 4 vCPUs (AMD EPYC).", "CCSD(T) in a quadruple-zeta basis, in PySCF, 3 runs (3 atoms): 31 to 135 s each on 8 vCPUs (AMD EPYC).", "search over the ions' shapes, conformers and spins, with the learned potential OrbMol-v2 (3 atoms): 17 s on 4 vCPUs (AMD EPYC).", "ωB97X-D3(BJ) relaxations of a cation, with its vibrations, and its single points in four functionals and with spin–orbit coupling, in PySCF, 3 runs (1 to 3 atoms): 10 to 71 s each on 4 vCPUs (AMD EPYC).", "ωB97X-D3(BJ) relaxations of an anion, with its vibrations, and its single points in four functionals and with spin–orbit coupling, in PySCF, 3 runs (1 to 3 atoms): 13 to 264 s each on 4 vCPUs (AMD EPYC).", "CCSD(T) in a quadruple-zeta basis, in PySCF, 6 runs (1 to 2 atoms): 7 to 98 s each on 4 vCPUs (AMD EPYC)."]}